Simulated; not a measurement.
{"formula": "Mg2TiRh4Ge", "space_group": "P4/mmm", "property": "optical response and colour of a metal", "method": {"name": "r²SCAN", "program": "dft", "known_error": "In our tests on 21 metals, its reflectance near 633 nm missed the measured one by 4 percentage points in the median, but by 19 to 28 in copper, TiN and AuAl₂, and in an earlier test by 38 in VN."}, "notes": ["The spectrum is that of independent particles, without local fields or spin–orbit coupling. The free electrons' damping isn't calculated, but taken as 0.1 eV. The transitions between bands are smeared by 0.1 eV, and their lifetimes, which would smooth peaks and dips, are left out.", "A reflectance is a flat surface's at normal incidence, and the colour is that of its mirror reflection in daylight. They and ε are means over polarisations. The film is free-standing and has that mean ε, and the sunlight is AM1.5G. The sphere is far smaller than the wavelength, and a value for a range is a mean over photon energy.", "The lowest plasmon is taken as the first energy at which ε₁ rises through zero with an ε₂ under 2, or under 5 if that zero is sharp. The strongest peak of energy loss can lie far higher. Over 8 eV ε₁ often grazes zero, so the plasmon can be many eV wide, and another zero could have counted. Its energy hasn't been tested against measurement."], "values": {"unscreened_plasma_energy_of_free_electrons_eV": 3.73, "least_unscreened_plasma_energy_over_polarisations_eV": 3.38, "polarisation_of_plasmon_and_onset": "along c", "lowest_plasmon_eV": 17.59, "interband_onset_eV": null, "reflectance_percent": {"450 nm": 51, "550 nm": 51, "633 nm": 50, "650 nm": 50}, "permittivity_at_633_nm": {"ε1": 8.1, "ε2": 21}, "interband_ε2": {"0.5 eV": 23, "0.75 eV": 26, "1 eV": 24, "1.25 eV": 25, "1.5 eV": 21, "2 eV": 21, "3 eV": 18, "5 eV": 9.3}, "colour_CIELAB": {"L*": 77, "a*": -1, "b*": 0, "C*": 1}, "sunlight_absorbed_by_an_opaque_piece_percent": 47, "daylight_through_a_10_nm_film_percent": 21, "width_of_hyperbolic_range_eV": 0.0, "absorption_of_a_small_sphere_in_water_um2_per_um3": {"400 to 700 nm": 11, "700 to 1350 nm": 5.0}, "mean_interband_ε2_from_800_to_2500_nm": 24}, "structure": {"cell": {"a": 4.282, "c": 6.177}, "sites": [["Mg", "1a", 0, 0, 0], ["Mg", "1d", 0.5, 0.5, 0.5], ["Ti", "1b", 0, 0, 0.5], ["Rh", "4i", 0, 0.5, 0.2458], ["Ge", "1c", 0.5, 0.5, 0]], "relaxed_in": "r²SCAN", "starting_structure": "a calculated one from the Open Quantum Materials Database"}, "ground_state": {"method": "r²SCAN", "program": "dft", "energy_above_hull_meV_per_atom": 1, "magnetic_order": "none"}, "notes_on_the_results": {"notes": ["The free electrons' plasma energy is 3.73 eV (3.4 across c and 4.3 along c). The plasmon is given for light polarised along c, where the crystal conducts best. That polarisation's ε₁ first rises through zero at 0.99 eV, but with an ε₂ of 17 that is too damped to count as a plasmon. The lowest zero that is sharp, or has little loss, is the plasmon at 17.59 eV.", "Up to 8 eV, the mean ε₂ of the transitions between bands has a local peak of 27 at 0.7 eV. For light polarised along c, the ε₂ of the transitions between bands is already over 1 at 0.3 eV, the lowest energy that is looked at, so no onset is given. A clear window, in which it stays under 1 just above the plasmon, is looked for only where the plasmon lies under 5 eV.", "At 633 nm, depending on the polarisation, it reflects 53% across c and 44% along c, a contrast of 9 points.", "The absorption of a small sphere of it in water has no strong, clear peak between 0.5 and 5 eV, but rises to 56 μm² per μm³ by 5 eV. The sphere's plasmon needs ε₁ near −3.5 and a small ε₂.", "From 0.54 eV to 0.99 eV, ε₁ is negative for one polarisation and positive for another, and that is the widest of several such stretches. But to count as hyperbolic it has to be larger in size than ε₂ in both, and no such range is 0.05 eV wide. Within that stretch it comes nearest at 0.84 eV, where ε is 12 + 29i across c and −8.6 + 21i along c."]}, "run_times": {"this_property": ["r²SCAN single point with independent-particle optics (8 atoms, 490 k-points, 61 empty bands, k·p interpolation between the k-points): 26 min on 4 vCPUs (AMD EPYC)."]}}